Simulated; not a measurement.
{"material": "anatase TiO₂, as a (112) film at −1% biaxial strain", "wanted": "its permittivity, soft modes and gap, as a capacitor's dielectric", "series": ["anatase TiO₂, as a (hkl) film at −1% biaxial strain: the film's plane changes", "anatase TiO₂, as a (112) film under biaxial strain: the strain changes"], "method": "Plane-wave PAW DFT in VASP 6.6.1 (a patched build, r10), at 0 K and without spin, in a neutral periodic cell, Ti₈O₁₆. It has a cutoff of 600 eV, mostly the GW potentials, a correction for Pulay stress, and 8 k-points, moved a quarter of a step off Γ. The learned potential PET-MAD searched for distortions from 33 shaken starts, and PBEsol relaxed its lowest minimum. Each functional relaxed the atoms and the lattice itself, and went on downhill wherever a vibration at Γ was unstable, alone or with a strain, whose stiffness was taken from the learned potential. So only distortions with this cell's period were tried. The film is a bulk cell with no surfaces, which can stretch and shear out of its plane. Its strain is counted from the stress-free cell's lattice in the same functional, made tetragonal at its own volume, and is positive in tension. Force constants are by central differences: along all 69 directions in PBEsol, and along the soft and polar ones (12 in r²SCAN+rVV10 and 12 in the LDA) in the others, with PBEsol's between the rest. Optical permittivities and Born charges are by perturbation theory, which VASP doesn't have for meta-GGAs. So each permittivity that is labelled r²SCAN+rVV10 has that functional's structure and forces, but PBEsol's optical part and Born charges on that structure. For fields of 1 MV/cm, the atoms are relaxed at fixed strain under the field's forces on their zero-field Born charges, with the symmetry that the field leaves. Gaps are on a finer mesh through Γ. A hybrid's is for the r²SCAN+rVV10 structure, as PBEsol's gap there plus the hybrid's change from it on a coarse mesh. The dielectric-dependent hybrid is PBE0 with its share of exact exchange set to 1 over PBEsol's mean optical permittivity there. G₀W₀'s gap is likewise PBEsol's plus its change, from PBEsol's orbitals in the primitive cell, with full-frequency screening and the basis extrapolated from cutoffs of 250 and 400 eV.", "definitions": "Permittivities are relative and at fixed strain, for one domain with classical ions at 0 K, and have no part from moving walls, hopping defects or carriers. a, b and c are the conventional axes of the ideal anatase structure, as this cell deforms them. Where it shears them, values along a, b and c are along the three perpendicular directions that lie nearest to them. A mean is a third of the trace. A numerical range is for every force constant being 0.1 eV/Å² stiffer or softer, and a permittivity is given as over a value where a direction that carries a dipole is too flat to resolve. The permittivity between two fields is the change in electric displacement over the change in field, each applied to the relaxed cell. An axis's soft mode is the lowest transverse vibration that gives at least a tenth of the ions' permittivity along it, or else the one that gives most. Where several give about a tenth, a slight change in the forces can change which that is. Even with no strain, a film's plane can split equal vibrations, and so their share. A negative frequency is an imaginary one. A polar distortion is one that allows a polarisation which the ions on their ideal sites wouldn't, and may be only a dopant's off-centring. Shifts are from the nearest ideal sites, less the anions' mean shift. Their polarisation has no part from the electrons, and includes that of the atoms that move around a dopant or vacancy, which isn't ferroelectricity. Space groups hold within 0.012 Å, and coordinations are Hoppe's effective ones. A cell's framework is the bonds of the cations on Ti's sites, up to 1.3 times each one's mean length. The cell counts as its phase while it keeps most of the ideal framework's bonds, gains few others, and keeps roughly its shape, so it may be tilted, distorted, or rebuilt around a dopant.", "known_errors": ["Against measurements, where the first method is judged by marks that were set beforehand. In these checks alone, a cell with any polar distortion counts as having a 1/ε of 0, since none of the measured crystals is ferroelectric.", "1/ε of rutile, anatase, SnO₂ and GeO₂ at room temperature, in r²SCAN+rVV10, PBEsol and the LDA: 7 values are off by a mean 27%, 31% and 21%, or with signs −23%, −31% and −19% (mark 20%). That misses.", "1/ε of rutile, titanates and BaZrO₃ under 50 K, in r²SCAN+rVV10, PBEsol and the LDA: 6 values are off by a mean 32%, 49% and 31%, or with signs −27%, −49% and −2.7% (mark 20%). That misses.", "1/ε between undoped oxides or their axes, in r²SCAN+rVV10, PBEsol and the LDA: 20 changes are off by 23%, 24% and 26% of their mean size (mark 50%); the sign is right in 20, 20 and 20 of 20 (mark 80%). That passes. Scored again afterwards, with each polar cell's own permittivity: 20 changes are off by 24%, 26% and 26% of their mean size; the sign is right in 20, 19 and 20 of 20.", "Anatase's soft mode under strain, with no measurement on strained rutile, in r²SCAN+rVV10, PBEsol and the LDA: 3 changes are off by 113%, 121% and 62% of their mean size (mark 50%); the sign is right in 3, 3 and 3 of 3 (mark 100%). That misses.", "SrTiO₃'s permittivity between ±1 MV/cm at room temperature, from a fit that is probably extrapolated, and which of two directions in rutile a field lowers more, in r²SCAN+rVV10, PBEsol and the LDA: 1 value is off by 39%, 54% and 17%, or with signs 39%, 54% and 17% (mark 30%); the sign is right in 1, 1 and 1 of 1 (mark 100%). That misses.", "Undoped oxides' soft modes at room temperature, in r²SCAN+rVV10, PBEsol and the LDA: 11 values are off by a mean 17%, 27% and 15%, or with signs −14%, −27% and −9% (mark 15%). That misses.", "Lattice constants from rutile to RuO₂, IrO₂ and SnO₂, in r²SCAN+rVV10, PBEsol and the LDA: 6 changes are off by 10%, 17% and 16% of their mean size (mark 20%); the sign is right in 6, 6 and 6 of 6 (mark 100%). That passes.", "Undoped oxides' lattice constants at room temperature, in r²SCAN+rVV10, PBEsol and the LDA: 12 values are off by a mean 0.2%, 0.3% and 1.2%, or with signs −0.2%, −0.3% and −1.2% (mark 0.5%). That passes.", "Undoped oxides' optical permittivity, which for the first method is PBEsol's on its structure, in r²SCAN+rVV10, PBEsol and the LDA: 7 values are off by a mean 15%, 16% and 15%, or with signs 15%, 16% and 15% (mark 10%). That misses.", "Undoped oxides' gaps, mostly optical ones, in HSE06, the dielectric-dependent hybrid, r²SCAN+rVV10, PBEsol and the LDA: 18 values are off by a mean 8%, 6%, 29%, 42% and 40%, or with signs −2.6%, 3.0%, −29%, −42% and −40% (mark 10%); 11 changes are off by 38%, 20%, 38%, 48% and 43% of their mean size (mark 50%); the sign is right in 10, 11, 10, 9 and 10 of 11 (mark 80%). That passes.", "A ferroelectric cell's permittivity is that of one frozen domain. So a dopant or strain that makes it more polar can lower it here, and yet raise it at room temperature, by bringing the Curie point nearer. No such permittivity has a check against measurements.", "A finer k-mesh moved a soft mode's force constant by up to 0.1 eV/Å² in rutile, anatase and SrTiO₃, which is about 3% of a permittivity of 100, and 30% of one of 1,000. Equivalent axes can differ by as much. Four cases were repeated whole on finer meshes, which moved their gaps by under 1%.", "In the first 63 repeats in Quantum ESPRESSO, with other potentials, PBEsol's 1/ε differed by a median 3%. Soft crystals differed more: KTaO₃'s permittivity was about 330 here and 2,500 there, and BaO's 109 and 75.", "The learned potential slightly favours polar forms. Of the first 135 cells that were searched again from another seed, two ended lower, by 1 and 4 meV per formula unit. "], "static_permittivity_normal_to_the_film": {"r²SCAN+rVV10": 52.4, "PBEsol": 57.2, "LDA": 49.3}, "static_permittivity_along_a_b_c": {"r²SCAN+rVV10": [55.2, 55.2, 27.2], "PBEsol": [60.2, 60.2, 29.0], "LDA": [51.6, 51.6, 26.9]}, "mean_static_permittivity": {"r²SCAN+rVV10": 45.8, "PBEsol": 49.8, "LDA": 43.4}, "principal_static_permittivities": {"r²SCAN+rVV10": [26.9, 53.5, 57.2], "PBEsol": [28.6, 58.1, 62.5], "LDA": [26.6, 50.1, 53.5]}, "optical_permittivity_along_a_b_c": {"PBEsol on the r²SCAN+rVV10 structure": [6.88, 6.88, 6.27], "PBEsol": [6.87, 6.87, 6.26], "LDA": [6.91, 6.91, 6.27]}, "normal to the film": {"static_permittivity's_numerical_range": {"r²SCAN+rVV10": [51.8, 53.0], "PBEsol": [56.4, 58.0], "LDA": [48.7, 49.8]}, "permittivity_between_fields_of_±1_MV_per_cm": {"r²SCAN+rVV10": 52.2, "PBEsol": 57.0, "LDA": 49.0}, "polarisation_gained_in_each_field_uC_per_cm2": {"r²SCAN+rVV10": [4.54, 4.54], "PBEsol": [4.96, 4.96], "LDA": [4.25, 4.25]}, "energy_stored_in_each_field_J_per_cm3": {"r²SCAN+rVV10": [2.26, 2.26], "PBEsol": [2.46, 2.46], "LDA": [2.12, 2.12]}}, "soft_mode_along_a_b_c_per_cm": {"r²SCAN+rVV10": [240, 240, 346], "PBEsol": [225, 225, 332], "LDA": [239, 239, 352]}, "its_share_of_the_ions'_permittivity": {"r²SCAN+rVV10": [0.42, 0.42, 0.99], "PBEsol": [0.43, 0.43, 0.99], "LDA": [0.4, 0.4, 0.99]}, "the_cell's_lowest_and_highest_optical_vibration_per_cm": {"PBEsol": [69, 815]}, "gap_eV": {"r²SCAN+rVV10": 2.53, "PBEsol": 2.12, "LDA": 2.09, "HSE06": 3.67, "dielectric-dependent hybrid": 3.48, "G₀W₀": 3.86}, "dielectric-dependent_hybrid's_share_of_exact_exchange": 0.15, "space_group": {"r²SCAN+rVV10": "C2/c", "PBEsol": "C2/c", "LDA": "C2/c"}, "a_b_c_A": {"r²SCAN+rVV10": [3.769, 3.769, 9.478], "PBEsol": [3.765, 3.765, 9.501], "LDA": [3.738, 3.738, 9.412]}, "angles_deg": {"r²SCAN+rVV10": [89.3, 89.3, 89.0], "PBEsol": [89.3, 89.3, 89.0], "LDA": [89.3, 89.3, 89.0]}, "volume_per_formula_unit_A3": {"r²SCAN+rVV10": 33.66, "PBEsol": 33.66, "LDA": 32.86}, "mean_polar_shift_of_Ti_along_a_b_c_A": {"r²SCAN+rVV10": [0.0, 0.0, 0.0], "PBEsol": [0.0, 0.0, 0.0], "LDA": [0.0, 0.0, 0.0]}, "as_a_film": {"normal_along_a_b_c": [0.62, 0.62, 0.49], "mean_stress_in_the_plane_GPa": {"r²SCAN+rVV10": -2.4, "PBEsol": -2.3, "LDA": -2.3}, "energy_over_the_stress-free_cell_meV_per_formula_unit": {"r²SCAN+rVV10": 5.0, "PBEsol": 4.8, "LDA": 4.5}}, "what_explains_them_in_r²SCAN+rVV10": {"by_element": {"Ti": {"mean_bond_A": 1.941, "shortest_bond_A": 1.922, "coordination": 6.0, "largest_shift_A": 0.02, "mean_PBEsol_born_charge_along_a_b_c_e": [6.57, 6.57, 5.72]}, "O": {"largest_shift_A": 0.02, "mean_PBEsol_born_charge_along_a_b_c_e": [-3.28, -3.28, -2.86]}}, "framework's_bonds": {"ideal": 48, "lost": 0, "new": 0}, "valence_edge": {"over_the_mean_potential_at_the_oxygen_cores_eV": 122.31, "elements'_shares": {"O": 0.97}}, "conduction_edge": {"over_the_mean_potential_at_the_oxygen_cores_eV": 124.84, "elements'_shares": {"Ti": 0.98}}}, "changes": {"from": "anatase TiO₂, as a (112) film at 0% biaxial strain", "1000 over the static permittivity normal to the film": {"r²SCAN+rVV10": -0.8, "PBEsol": -0.7, "LDA": -1.0, "methods_agree_on_the_sign": "yes"}, "1000 over the mean static permittivity": {"r²SCAN+rVV10": 0.9, "PBEsol": 0.9, "LDA": 0.6, "methods_agree_on_the_sign": "yes"}, "the permittivity between fields of ±1 MV/cm normal to the film": {"r²SCAN+rVV10": 2.0, "PBEsol": 2.3, "LDA": 2.2, "methods_agree_on_the_sign": "yes"}, "the gap, in eV": {"r²SCAN+rVV10": -0.02, "PBEsol": -0.02, "LDA": -0.02, "HSE06": -0.02, "dielectric-dependent hybrid": -0.02, "methods_agree_on_the_sign": "too close to tell"}}, "r²SCAN+rVV10_structure": {"cell_A": [[3.801, 3.801, 0.045], [3.737, -3.737, 0.0], [-0.064, -0.064, -9.478]], "fractional_positions": {"Ti": "0.0000 0.4956 0.5000; 0.5000 0.9956 0.5000; 0.2500 0.2544 0.2500; 0.0000 0.9956 0.0000; 0.2500 0.7544 0.7500; 0.7500 0.2544 0.7500; 0.7500 0.7544 0.2500; 0.5000 0.4956 0.0000", "O": "0.0010 0.5033 0.2914; 0.9990 0.5033 0.7086; 0.0010 0.0033 0.7914; 0.5010 0.0033 0.2914; 0.2510 0.2467 0.0414; 0.2490 0.2467 0.4586; 0.4990 0.0033 0.7086; 0.9990 0.0033 0.2086; 0.2510 0.7467 0.5414; 0.2490 0.7467 0.9586; 0.5010 0.5033 0.7914; 0.7510 0.2467 0.5414; 0.7510 0.7467 0.0414; 0.7490 0.7467 0.4586; 0.7490 0.2467 0.9586; 0.4990 0.5033 0.2086"}}, "run_times": ["a search with the learned potential PET-MAD, 2 runs (24 atoms): 60 to 63 s each on 16 vCPUs (AMD EPYC).", "PBEsol relaxation in VASP, 4 runs (24 atoms): 117 to 194 s each on 16 vCPUs (AMD EPYC, Intel Xeon).", "PBEsol forces on displaced atoms in VASP, 2 runs (24 atoms): 558 to 829 s each on 16 vCPUs (AMD EPYC).", "r²SCAN+rVV10 relaxation in VASP, 2 runs (24 atoms): 640 to 747 s each on 16 vCPUs (Intel Xeon).", "PBEsol permittivity and Born charges by perturbation theory in VASP, 3 runs (24 atoms): 516 to 895 s each on 16 vCPUs (AMD EPYC).", "r²SCAN+rVV10 forces on displaced atoms in VASP, 2 runs (24 atoms): 898 s each on 16 vCPUs (AMD EPYC).", "r²SCAN+rVV10 relaxation under constant forces in VASP (24 atoms): 521 s on 16 vCPUs (AMD EPYC).", "r²SCAN+rVV10 levels on a fine mesh in VASP (24 atoms): 331 s on 16 vCPUs (Intel Xeon).", "PBEsol relaxation under constant forces in VASP (24 atoms): 141 s on 16 vCPUs (AMD EPYC).", "PBEsol levels on a fine mesh in VASP, 3 runs (24 atoms): 179 to 258 s each on 16 vCPUs (AMD EPYC).", "LDA relaxation in VASP, 2 runs (24 atoms): 129 to 190 s each on 16 vCPUs (Intel Xeon).", "LDA forces on displaced atoms in VASP, 2 runs (24 atoms): 302 to 416 s each on 16 vCPUs (AMD EPYC, Intel Xeon).", "LDA permittivity and Born charges by perturbation theory in VASP (24 atoms): 487 s on 16 vCPUs (Intel Xeon).", "LDA relaxation under constant forces in VASP (24 atoms): 103 s on 16 vCPUs (Intel Xeon).", "LDA levels on a fine mesh in VASP (24 atoms): 248 s on 16 vCPUs (AMD EPYC).", "HSE06 single point in VASP, 2 runs (24 atoms): 485 to 652 s each on 32 vCPUs (AMD EPYC, Intel Xeon).", "dielectric-dependent hybrid single point in VASP (24 atoms): 663 s on 32 vCPUs (AMD EPYC).", "PBEsol levels corrected by G₀W₀ in VASP (6 atoms): 1,709 s on 32 vCPUs (AMD EPYC)."]}